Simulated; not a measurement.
{"formula": "BaRhSbO6", "space_group": "P312", "property": "band gap and magnetic moments under pressure", "method": {"name": "r²SCAN, from cells of slightly less and more volume with the shape and atoms relaxed, at 0 K", "program": "dft", "known_error": "In our tests of r²SCAN on nine mostly stiff crystals without moments, the gap's dE/d ln V was on average 1.0 eV from the measured one and its dE/dP 7 meV per GPa, though a soft crystal's error per GPa can be many times that, and those tests say nothing of a magnet's slopes."}, "notes": ["The slopes leave out spin–orbit coupling, which can change them.", "The remaining notes are on the crystal's structure and ground state.", "The magnetic orders were compared without spin–orbit coupling, which is strong on Rh, and can change which is lowest.", "r²SCAN can choose the wrong magnetic order, or give one to a crystal that really has none."], "caution": "Some of these results are doubtful; see the notes after them.", "structure": {"cell": {"a": 5.269, "c": 5.772}, "sites": [["Ba", "1a", 0, 0, 0], ["Rh", "1d", "1/3", "2/3", 0.5], ["Sb", "1f", "2/3", "1/3", 0.5], ["O", "6l", 0.0051, 0.3908, 0.3065]], "relaxed_in": "r²SCAN", "starting_structure": "a calculated one from the Alexandria database"}, "values": {"gap_slope_with_pressure_meV_per_GPa": 0.8, "gap_slope_with_log_volume_eV": -0.07, "least_direct_gap_slope_with_log_volume_eV": -0.78, "log_moment_slope_with_log_volume": 0.12, "hydrostatic_bulk_modulus_GPa": 86.5}, "ground_state": {"method": "r²SCAN", "program": "dft", "energy_above_hull_meV_per_atom": 50, "band_gap_eV": 0.41, "band_gap_with_spin_orbit_eV": 0.35, "magnetic_order": "antiferromagnetic"}, "notes_on_the_results": {"notes": ["With 2% less and more volume (steps of 0.02 in ln V), and the shape and atoms relaxed, in the same magnetic order, the pressure changes by +1.79 and −1.66 GPa, which is a bulk modulus of 86.5 GPa. Each 1% of volume changes a by 0.18% and c by 0.65%.", "The r²SCAN gap changes by +2 meV when squeezed and by 0 meV when stretched, so dE/d ln V is −0.07 eV and dE/dP is 0.8 meV per GPa. The two sides differ, so that slope is rough.", "The least direct gap changes by +18 meV when squeezed and by −13 meV when stretched, so its dE/d ln V is −0.78 eV and its dE/dP is 9.0 meV per GPa.", "The integral of the spin density's size, which is 0.23 μB per atom, changes by −0.26% when squeezed and by +0.23% when stretched, so d ln m/d ln V is 0.12.", "A slope of under 1 eV in the volume is within the method's error, so even its sign is unsure.", "The remaining notes are on the crystal's structure and ground state.", "Without a U, the gap in r²SCAN of a compound with moments on an open d shell can be several times too narrow."]}, "run_times": {"this_property": ["r²SCAN relaxation in a fixed cell, 5 runs (18 atoms, 196 k-points, spin-polarised): from 10 s (1 step) to 27 s (4 steps) on 16 vCPUs (AMD EPYC), summing to 95 s.", "r²SCAN single point with band energies, 3 runs (18 atoms, 196 k-points, spin-polarised): from 18 s (bands at 33 k-points) to 24 s (bands at 32 k-points) on 16 vCPUs (AMD EPYC), summing to 61 s.", "Together these used 42 vCPU-minutes."]}}